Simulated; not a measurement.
{"subject": "Diffusion of one Cr adatom at a close-packed step of Cu(100)", "series": ["Adatoms at a close-packed step of Cu(100), in which the adatom changes", "Cr adatoms at a close-packed step of metals' fcc (100) faces, in which the substrate's metal changes"], "substrate": "The cell has Cu₈₀ and one adatom, in 10.07 × 11.54 Å at 84°, and is 22.9 Å high. It was cut from the fcc crystal (a = 3.561 Å in r²SCAN+rVV10), with close-packed rows along x, and its lowest 40 atoms are held. The slab is the vicinal (9 1 1) face, whose straight steps have no kinks and lie only four or five rows apart. The clean slab was relaxed in each semilocal method, also from one random shake, which found nothing lower by over 0.02 eV. No other reconstruction was tried, whatever the real face does.", "method": {"r²SCAN+rVV10": "Plane-wave PAW in the DFT code, with a cutoff of 510 eV (the middle of a smooth one), 3 × 3 k-points centred on Γ, Gaussian smearing of 0.15 eV extrapolated to zero, and a dipole correction. Spin is collinear, with a free moment. Each site and saddle is converged to 0.03 eV/Å on DFT's own forces, and each saddle's DFT curvature along its path is negative or nearly zero, unless a doubt says otherwise. Forces had an SCF tolerance of 1e-6 eV an atom, which is looser than the default. Each energy had the default, and the program's search for lower electronic states.", "PBEsol": "Converged in the same way at its own lattice constant (+0.1%), with a cutoff of 420 eV. Its points began at r²SCAN+rVV10's, and it had no search of its own for other sites or paths.", "RPBE": "Converged in the same way at its own lattice constant (+3.2%), with a cutoff of 420 eV. Its points began at r²SCAN+rVV10's, and it had no search of its own for other sites or paths.", "search": "The learned potential PET-OMat-S v1.0.0, corrected to this case's 32 r²SCAN+rVV10 points, proposed the structures. From 19 unlike places it found 4 sites and traced 6 paths between sites, and 1 exchange with one surface atom, of which DFT followed the lowest if it came within about 0.6 eV of the hops. Every energy here is DFT's, but which sites a saddle joins, and the stability of each point in other directions, rest on that corrected potential.", "left_out": "The energies have no zero-point or thermal part, and no spin–orbit coupling. The cell is neutral, and the surface has no defects but those named."}, "known_errors": ["Against 5 measured barriers along steps, r²SCAN+rVV10's median error is 35% (0.27 eV), and against 10 measured Ehrlich–Schwoebel barriers it is 0.15 eV (120% of their mean size), with 0.68 eV the worst. PBEsol's are 39% and 136%, and RPBE's 30% and 98%. Always guessing the median measured value would err by 18% and 0.05 eV (44%), so both miss our marks. It was noticed afterwards that one measured descent probably counts from a trap at the step's brink. Counted so, r²SCAN+rVV10's median error falls to 0.10 eV (85%), which still misses. Real steps have kinks, at which descent can be easier. On flat faces, mostly of metals, r²SCAN+rVV10's barriers have a median error of 26% against 87 measurements, which misses our mark of 20%.", "Against 26 measured adsorption energies of metal atoms, nearly all on metals, r²SCAN+rVV10's median error is 26% (0.53 eV; always guessing the measured median gives 15%), and it binds too strongly in 21. That misses our mark of 10%.", "A harder search from other starts, begun on another potential, was made for 7 random cases of this sort (1 slower one had not ended, and may do worse). It changed none of 27 barriers by over 0.03 eV, and 1 more had a value in only one of the searches. Rearranged structures are only met by chance, and it met one over 0.1 eV below the usual search's lowest in none of those cases.", "In 4 random cases at steps, one more layer with a finer k-mesh and more vacuum changed barriers by a mean of 0.02 eV (4% of their mean size) and at most 0.05 eV, and adsorption energies by a mean of 0.01 eV (1% or less of their mean size) and at most 0.01 eV. It changed one case's Ehrlich–Schwoebel barriers by more, from +0.09 to -0.06 eV by a hop, and from -0.07 to -0.16 by exchange. Wider terraces weren't tried. "], "meanings": "An adsorption energy is from the clean slab and the free atom, and is negative where the atom binds. The terrace's hop runs along the step, between the first and second rows behind the edge's own. A barrier for descending counts from the lowest site at the brink, or from the terrace's if the brink has none. An Ehrlich–Schwoebel barrier is the descent's saddle less that of the terrace's hop. In an exchange the adatom takes the place of an atom of the edge, and pushes it out to the step's foot. Exchange on the terrace and along the foot isn't covered, though on some (100) faces it is the terrace's easier move.", "energies_eV": {"barrier for hopping on the terrace": {"r²SCAN+rVV10": 0.374, "PBEsol": 0.445, "RPBE": 0.37}, "barrier for hopping along the step's foot": {"r²SCAN+rVV10": 0.246, "PBEsol": 0.282, "RPBE": 0.233}, "barrier for descending by a hop": {"r²SCAN+rVV10": 0.7, "PBEsol": 0.811, "RPBE": 0.643}, "Ehrlich–Schwoebel barrier, by a hop": {"r²SCAN+rVV10": 0.411, "PBEsol": 0.439, "RPBE": 0.327}, "barrier for descending by exchange": {"r²SCAN+rVV10": 0.633, "PBEsol": 0.59, "RPBE": 0.505}, "Ehrlich–Schwoebel barrier, by exchange": {"r²SCAN+rVV10": 0.344, "PBEsol": 0.219, "RPBE": 0.19}, "energy at the step's foot, from the terrace": {"r²SCAN+rVV10": -0.538, "PBEsol": -0.556, "RPBE": -0.434}, "adsorption energy at the step's foot": {"r²SCAN+rVV10": -2.983, "PBEsol": -3.227, "RPBE": -2.407}}, "agreement_between_methods": ["The barrier for hopping along the step's foot spans 0.049 eV among these 3 methods, or 19% of their mean size.", "The adsorption energy at the step's foot spans 0.820 eV among these 3 methods, or 29% of their mean size.", "Of descent by a hop and descent by exchange, descent by exchange is lower in r²SCAN+rVV10, PBEsol and RPBE.", "They agree on the sign of each energy that more than one of them gives."], "rates_per_second": {"about": "At 25, 100, 250 and 400 °C, for crossing one copy of that saddle from the site that its barrier counts from, by transition-state theory with no tunnelling or recrossing. Every method takes r²SCAN+rVV10's prefactors, which treat the adatom alone, on a held slab, as a quantum harmonic oscillator. The prefactors haven't been checked against measurements, and an error of 0.1 eV in a barrier changes a rate 49-fold at 25 °C and 5.6-fold at 400 °C.", "hopping on the terrace": {"prefactor": "3.2e12, 3.2e12, 3.2e12, 3.2e12 (from vibrations of 3.1, 3.1 and 4.9 THz at the site, and 2.9 and 5.2 THz across the saddle)", "r²SCAN+rVV10": "1.5e6, 2.8e7, 7.9e8, 5.0e9", "PBEsol": "9.6e4, 3.1e6, 1.6e8, 1.5e9", "RPBE": "1.8e6, 3.2e7, 8.7e8, 5.4e9", "fastest_over_slowest": "19, 10, 5.3, 3.6"}, "hopping along the step's foot": {"prefactor": "3.0e12, 3.0e12, 3.0e12, 3.0e12 (from vibrations of 2.9, 4.1 and 5.0 THz at the site, and 3.7 and 5.3 THz across the saddle)", "r²SCAN+rVV10": "2.1e8, 1.4e9, 1.3e10, 4.3e10", "PBEsol": "5.2e7, 4.7e8, 5.8e9, 2.3e10", "RPBE": "3.5e8, 2.2e9, 1.7e10, 5.4e10", "fastest_over_slowest": "6.7, 4.6, 3, 2.3"}, "descending by a hop": {"prefactor": "3.9e12, 3.9e12, 3.9e12, 3.9e12 (from vibrations of 3.1, 3.1 and 5.0 THz at the site, and 2.6 and 4.8 THz across the saddle)", "r²SCAN+rVV10": "5.8e0, 1.4e3, 7.0e5, 2.2e7", "PBEsol": "7.7e-2, 4.3e1, 6.0e4, 3.3e6", "RPBE": "5.3e1, 8.1e3, 2.5e6, 5.9e7", "fastest_over_slowest": "6.9e2, 1.9e2, 42, 18"}, "descending by exchange": {"prefactor": "3.2e12, 3.2e12, 3.2e12, 3.2e12 (assumed to be that for hopping on the terrace, so these rates may be tenfold off or more)", "r²SCAN+rVV10": "6.4e1, 9.0e3, 2.5e6, 5.8e7", "PBEsol": "3.4e2, 3.4e4, 6.6e6, 1.2e8", "RPBE": "9.3e3, 4.8e5, 4.3e7, 5.3e8", "fastest_over_slowest": "1.5e2, 54, 17, 9.1"}}, "sites_and_saddles_in_r²SCAN+rVV10": {"terrace site": {"nearest_neighbours_A": "1 Cu at 2.56, 1 Cu at 2.57, 2 Cu at 2.58", "distance_beyond_the_edge's_row_A": -3.75, "height_over_the_edge's_row_A": 1.91, "most_displaced_atom_of_the_slab": "Cu, by 0.03 Å", "adatom's_Bader_charge_e": 0.5, "adatom's_Hirshfeld_moment_muB": 4.54, "cell's_moment_muB": 4.81, "change_in_the_work_function_eV": -0.48, "atoms_around_the_adatom_A": "Cr 0.00 0.00 0.00; Cu -1.27 -0.95 -2.01; Cu 1.27 -0.95 -2.01; Cu -1.27 1.54 -1.63; Cu 1.27 1.54 -1.63; Cu 0.00 0.58 -3.56"}, "saddle on the terrace": {"energy_over_the_terrace_site_eV": 0.374, "nearest_neighbours_A": "1 Cu at 2.45, 1 Cu at 2.46", "distance_beyond_the_edge's_row_A": -3.75, "height_over_the_edge's_row_A": 2.08, "most_displaced_atom_of_the_slab": "Cu, by 0.08 Å", "adatom's_Bader_charge_e": 0.47, "adatom's_Hirshfeld_moment_muB": 4.72, "cell's_moment_muB": 4.93, "change_in_the_work_function_eV": -0.53, "adatom's_rough_share_of_the_motion_along_the_path": 0.98, "atoms_around_the_adatom_A": "Cr 0.00 0.00 0.00; Cu 0.00 -0.94 -2.26; Cu 0.00 1.60 -1.87; Cu 2.48 -0.91 -2.14; Cu -2.48 -0.91 -2.14; Cu 2.48 1.54 -1.76; Cu -2.48 1.54 -1.76; Cu 1.27 0.60 -3.74; Cu -1.28 0.61 -3.74"}, "site at the brink": {"energy_over_the_terrace_site_eV": 0.085, "nearest_neighbours_A": "1 Cu at 2.54, 1 Cu at 2.55, 2 Cu at 2.59", "distance_beyond_the_edge's_row_A": -1.28, "height_over_the_edge's_row_A": 1.88, "most_displaced_atom_of_the_slab": "Cu, by 0.03 Å", "adatom's_Bader_charge_e": 0.49, "adatom's_Hirshfeld_moment_muB": 4.55, "cell's_moment_muB": 4.89, "change_in_the_work_function_eV": -0.53, "atoms_around_the_adatom_A": "Cr 0.00 0.00 0.00; Cu -1.27 -0.93 -2.00; Cu 1.28 -0.93 -1.99; Cu -1.26 1.56 -1.64; Cu 1.27 1.56 -1.64; Cu 0.00 0.62 -3.53"}, "saddle of the descent by a hop": {"energy_over_the_terrace_site_eV": 0.785, "nearest_neighbours_A": "2 Cu at 2.49", "distance_beyond_the_edge's_row_A": 0.61, "height_over_the_edge's_row_A": 2.01, "most_displaced_atom_of_the_slab": "Cu, by 0.04 Å", "adatom's_Bader_charge_e": 0.41, "adatom's_Hirshfeld_moment_muB": 4.93, "cell's_moment_muB": 5.24, "change_in_the_work_function_eV": -0.64, "adatom's_rough_share_of_the_motion_along_the_path": 0.97, "atoms_around_the_adatom_A": "Cr 0.00 0.00 0.00; Cu -1.28 -0.29 -2.12; Cu 1.28 -0.29 -2.12; Cu 0.00 1.32 -3.47; Cu -1.26 -2.75 -2.40; Cu 1.26 -2.75 -2.40; Cu 0.00 -1.24 -3.97"}, "saddle of the descent by exchange": {"energy_over_the_terrace_site_eV": 0.718, "nearest_neighbours_A": "1 Cu at 2.39, 1 Cu at 2.44, 1 Cu at 2.58, 1 Cu at 2.76", "distance_beyond_the_edge's_row_A": -0.91, "height_over_the_edge's_row_A": 1.41, "most_displaced_atom_of_the_slab": "Cu, by 1.13 Å, with its neighbours 1 Cu at 2.32, 1 Cu at 2.33, 1 Cr at 2.44, 1 Cu at 2.60, 1 Cu at 2.70 Å", "adatom's_Bader_charge_e": 0.55, "adatom's_Hirshfeld_moment_muB": 4.37, "cell's_moment_muB": 4.86, "change_in_the_work_function_eV": -0.32, "adatom's_rough_share_of_the_motion_along_the_path": 0.41, "atoms_around_the_adatom_A": "Cr 0.00 0.00 0.00; Cu -0.65 -1.59 -1.67; Cu -0.58 2.19 -0.91; Cu 1.92 1.22 -1.21; Cu 1.88 -1.32 -1.52; Cu 0.64 0.18 -3.02; Cu -2.95 1.17 -1.20; Cu -1.80 0.17 -3.07; Cu -3.10 -1.33 -1.57; Cu 0.73 2.70 -2.77"}, "site at the step's foot": {"energy_over_the_terrace_site_eV": -0.538, "nearest_neighbours_A": "1 Cu at 2.57, 1 Cu at 2.58, 1 Cu at 2.60, 2 Cu at 2.62", "distance_beyond_the_edge's_row_A": 2.56, "height_over_the_edge's_row_A": 0.22, "most_displaced_atom_of_the_slab": "Cu, by 0.03 Å", "adatom's_Bader_charge_e": 0.57, "adatom's_Hirshfeld_moment_muB": 4.37, "cell's_moment_muB": 4.66, "change_in_the_work_function_eV": -0.29, "atoms_around_the_adatom_A": "Cr 0.00 0.00 0.00; Cu 1.28 -0.92 -2.04; Cu -1.29 -0.92 -2.03; Cu -0.01 -2.53 -0.61; Cu 1.26 1.56 -1.68; Cu -1.27 1.57 -1.68; Cu 2.50 -2.48 -0.60; Cu -2.51 -2.48 -0.60; Cu 0.00 0.57 -3.62"}, "saddle along the step's foot": {"energy_over_the_terrace_site_eV": -0.292, "nearest_neighbours_A": "1 Cu at 2.44, 1 Cu at 2.56, 1 Cu at 2.71, 1 Cu at 2.72", "distance_beyond_the_edge's_row_A": 2.41, "height_over_the_edge's_row_A": 0.41, "most_displaced_atom_of_the_slab": "Cu, by 0.14 Å", "adatom's_Bader_charge_e": 0.56, "adatom's_Hirshfeld_moment_muB": 4.48, "cell's_moment_muB": 4.75, "change_in_the_work_function_eV": -0.32, "adatom's_rough_share_of_the_motion_along_the_path": 0.94, "atoms_around_the_adatom_A": "Cr 0.00 0.00 0.00; Cu -0.01 -0.78 -2.31; Cu -0.01 1.74 -1.88; Cu 1.23 -2.29 -0.75; Cu -1.25 -2.29 -0.75; Cu 2.50 -0.71 -2.14; Cu -2.52 -0.71 -2.14; Cu 2.48 1.74 -1.82; Cu -2.50 1.74 -1.83; Cu 1.26 0.75 -3.80; Cu -1.28 0.75 -3.80"}}, "clean_surface": {"work_function_eV": {"r²SCAN+rVV10": 4.56, "PBEsol": 4.6, "RPBE": 4.28}}, "free_atom": {"moment_muB": {"r²SCAN+rVV10": 6.0, "PBEsol": 6.0, "RPBE": 6.0}}, "run_times": ["r²SCAN+rVV10 relaxation of a bulk metal in the DFT code (1 atoms): 8 s on 8 vCPUs (AMD EPYC).", "r²SCAN+rVV10 relaxation of a clean slab (80 atoms): 394 s on 16 vCPUs (AMD EPYC).", "search for sites and paths on the learned potential PET-OMat-S v1.0.0 (81 atoms): 245 s on 8 vCPUs (AMD EPYC).", "r²SCAN+rVV10 single points that steer the search in the DFT code, 7 runs (81 atoms): 120 to 502 s each on 16 vCPUs (AMD EPYC, AMD EPYC 9755, Intel Xeon).", "search for sites and paths on the learned potential PET-OMat-S v1.0.0, corrected to the DFT points so far, 3 runs (81 atoms): 183 to 284 s each on 8 vCPUs (AMD EPYC).", "r²SCAN+rVV10 points that settle a minimum, and its search for lower states, in the DFT code, 3 runs (81 atoms): 630 to 988 s each on 16 vCPUs (AMD EPYC, Intel Xeon).", "r²SCAN+rVV10 points that settle a saddle, and its search for lower states, in the DFT code, 4 runs (81 atoms): 687 to 2,219 s each on 16 vCPUs (AMD EPYC, Intel Xeon).", "r²SCAN+rVV10 single point of a clean slab, with the search for lower states, in the DFT code (80 atoms): 493 s on 16 vCPUs (AMD EPYC).", "r²SCAN+rVV10 states of a free atom in the DFT code (1 atoms): 31 s on 8 vCPUs (AMD EPYC).", "r²SCAN+rVV10 single points for the adatom's vibrations in the DFT code, 6 runs (81 atoms): 931 to 1,695 s each on 16 vCPUs (AMD EPYC 9755, Intel Xeon 6975P-C, Intel Xeon Platinum 8488C).", "PBEsol relaxation of a bulk metal in the DFT code (1 atoms): 7 s on 8 vCPUs (AMD EPYC).", "PBEsol relaxation of a clean slab, 2 runs (80 atoms): 33 to 232 s each on 16 vCPUs (AMD EPYC).", "PBEsol single point of a clean slab, with the search for lower states, in the DFT code (80 atoms): 256 s on 16 vCPUs (AMD EPYC).", "PBEsol states of a free atom in the DFT code (1 atoms): 10 s on 8 vCPUs (AMD EPYC).", "PBEsol points that settle a minimum, and its search for lower states, in the DFT code, 3 runs (81 atoms): 367 to 665 s each on 16 vCPUs (AMD EPYC, Intel Xeon).", "PBEsol points that settle a saddle, and its search for lower states, in the DFT code, 4 runs (81 atoms): 448 to 1,239 s each on 16 vCPUs (AMD EPYC, Intel Xeon).", "RPBE relaxation of a bulk metal in the DFT code (1 atoms): 6 s on 8 vCPUs (AMD EPYC).", "RPBE relaxation of a clean slab, 2 runs (80 atoms): 34 to 230 s each on 16 vCPUs (AMD EPYC).", "RPBE single point of a clean slab, with the search for lower states, in the DFT code (80 atoms): 323 s on 16 vCPUs (AMD EPYC).", "RPBE states of a free atom in the DFT code (1 atoms): 10 s on 8 vCPUs (AMD EPYC).", "RPBE points that settle a minimum, and its search for lower states, in the DFT code, 3 runs (81 atoms): 416 to 1,978 s each on 16 vCPUs (AMD EPYC, Intel Xeon).", "RPBE points that settle a saddle, and its search for lower states, in the DFT code, 4 runs (81 atoms): 279 to 600 s each on 16 vCPUs (AMD EPYC, Intel Xeon)."]}